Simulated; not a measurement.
{"formula": "Rb6Au2I3Cl", "space_group": "C2/m", "property": "Mössbauer parameters", "of": {"nucleus": "197Au"}, "method": {"name": "r²SCAN+rVV10", "program": "dft", "known_error": "Those of linear gold(I) were 11 to 38% too small, and those of square-planar gold(III) up to 1.9 mm/s off, most of all where the measured one is near zero."}, "notes": ["Spin–orbit coupling is left out, which can move the gradients at and beside Au and I. In our tests it moved some heavy elements' by next to nothing, and Bi's in Bi₂Se₃ by over half.", "The line was fitted to shifts from −1.47 to +2.45 mm/s, so one outside that range may be further off.", "The remaining notes are on the crystal's structure and ground state.", "In our tests on compounds of Rh, Ir, Pd, Pt or Au with oxygen or a halogen, the gap in r²SCAN+rVV10 was typically 30 to 50% narrower than HSE06's, which may itself be too wide.", "With spin–orbit coupling a gap in r²SCAN+rVV10 is usually too narrow, so it needn't be nearer the real one than the gap without."], "structure": {"cell": {"a": 8.618, "b": 14.917, "c": 8.585, "beta": 109.53}, "sites": [["Rb", "4i", 0.254, 0, 0.2316], ["Rb", "8j", 0.2376, 0.3383, 0.2279], ["Au", "4g", 0, 0.1658, 0], ["I", "2c", 0, 0, 0.5], ["I", "4h", 0, 0.3292, 0.5], ["Cl", "2b", 0, 0.5, 0]], "relaxed_in": "r²SCAN+rVV10", "starting_structure": "a calculated one from the Alexandria database"}, "values": {"sites": {"Au": {"isomer_shift_mm_per_s": null, "quadrupole_splitting_mm_per_s": -0.25, "Vzz_1e21_V_per_m2": -2.38, "asymmetry": 0.05, "Vzz_axis": "at 57° to its shortest bond (to Rb)"}}}, "ground_state": {"method": "r²SCAN+rVV10", "program": "dft", "energy_above_hull_meV_per_atom": 49, "magnetic_order": "none"}, "notes_on_the_results": {"notes": ["The parameters are for atoms at rest. Velocities are for the γ ray of 77.3 keV. The splitting has the sign of eQVzz, for the ground level's tabulated quadrupole moment Q of +547 mb (Stone, IAEA, INDC(NDS)-0833, 2021).", "At Au the isomer shift comes out as +8.58 mm/s.", "By Löwdin's projections in the DFT code, Au's d orbitals hold 9.97 electrons, and dxy + dx²−y² − (dxz + dyz)/2 − dz² is 0.00, with z along the axis of Vzz. These counts move charge from anions to cations, so they compare only between sites with like neighbours, and to about 0.03 electron. A positive imbalance makes Vzz more positive, but uneven p orbitals, which aren't counted, often outweigh it.", "The isomer shift is against a source in Pt, from the density at the nucleus by a straight line that is fitted to the measured shifts of 12 sites. It misses those by nearly a fifth of their range, so the shift isn't given as a value."]}, "run_times": {"this_property": ["r²SCAN+rVV10 single point with electric field gradients (12 atoms, 100 k-points): 69 s on 4 vCPUs (Intel Xeon).", "r²SCAN+rVV10 single point (12 atoms, 100 k-points): 17 s on 16 vCPUs (Intel Xeon).", "Together these used 9.1 vCPU-minutes."]}}